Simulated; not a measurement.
{"formula": "CuInF6", "space_group": "R-3", "property": "relaxed structure and formation energy", "method": {"name": "r²SCAN", "program": "dft", "known_error": "On oxides and halides in our tests, it missed measured formation enthalpies by 0.07 eV per atom and volumes by 1% on average. Its competing phases and elements may have used any of our builds. Put on one zero, their energies agreed within 0.13 meV per atom in nine of ten, but about one magnetic run in fifty ended in another state."}, "notes": ["A learned potential took the relaxation's first steps, and DFT finished it. No distortion of lower symmetry was looked for, except any that an order of spins or orbitals brings, so the crystal may be unstable against one.", "The hull is built from a list of measured and predicted phases of these elements, in the same method. Most of those were relaxed by a learned potential and then loosely by DFT, which in a few left the potential's cell as it was.", "In our tests the cohesive energies of 22 transition metals missed by 0.4 eV per atom on average, and a compound carries its elements' errors in proportion.", "The formation energy is relative to fcc Cu, tetragonal In and F₂ molecules.", "Our list of phases has no other structure of this formula, so none was compared.", "Its gap is called direct or indirect in the zone of the magnetic cell, which is twice as large as the crystal's primitive cell and folds its bands.", "r²SCAN can choose the wrong magnetic order, or give one to a crystal that really has none."], "caution": "Some of these results are doubtful; see the notes after them.", "structure": {"cell": {"a": 5.01, "c": 13.77}, "sites": [["Cu", "3a", 0, 0, 0], ["In", "3b", 0, 0, 0.5], ["F", "18f", 0.0216, 0.3663, 0.7462]], "relaxed_in": "r²SCAN", "before_relaxation": {"source": "a calculated one, made by putting other elements into a structure from the Materials Project or the Crystallography Open Database and relaxing it with the learned potential PET-OMat", "space_group": "R-3", "cell": {"a": 5.177, "c": 13.905}, "sites": [["Cu", "3a", 0, 0, 0], ["In", "3b", 0, 0, 0.5], ["F", "18f", 0.0199, 0.3749, 0.7465]]}}, "values": {"formation_energy_eV_per_atom": -2.224, "energy_above_hull_meV_per_atom": 9, "cohesive_energy_eV_per_atom": 3.67, "band_gap_eV": 2.11, "gap_is_direct": false, "least_direct_gap_eV": 2.16, "density_g_per_cm3": 4.87, "volume_Å3_per_atom": 12.47, "magnetic_order": "antiferromagnetic", "kind_of_order_is_decided_in_this_method": true, "net_moment_μB_per_formula_unit": 0.0, "dimensions_of_bonding": 3, "is_polar": false, "nearest_neighbours_Å": {"Cu–F": 1.88, "In–F": 2.08}, "neighbours": {"Cu": "6 F at 1.88 Å [CuF₆ octahedron]", "In": "6 F at 2.08 Å [InF₆ octahedron]", "F": "1 Cu at 1.88 Å and 1 In at 2.08 Å (Cu–F–In 137°)"}, "shortest_distances_of_other_pairs_Å": {"Cu–In": 3.69}, "lowest_mixture_of_other_formulas": [{"formula": "CuF3", "space_group": "R-3c", "share_of_atoms": 0.5, "formation_energy_eV_per_atom": -1.662, "structure_is_from": "our own calculations"}, {"formula": "InF3", "space_group": "R-3c", "share_of_atoms": 0.5, "formation_energy_eV_per_atom": -2.804, "structure_is_from": "the Materials Project"}], "energy_above_that_mixture_meV_per_atom": 9}, "notes_on_the_results": {"notes": ["Through its 6 F, Cu shares corners with 6 In. Through its 6 F, In shares corners with 6 Cu.", "The relaxed crystal is itself among the listed phases, one from Alexandria.", "Without a U, the gap in r²SCAN of a compound with moments on an open d shell can be several times too narrow."]}, "run_times": {"relaxation_and_ground_state": ["r²SCAN single point, 8 runs: from 6 s (8 atoms, 98 k-points, light settings) to 21 s (8 atoms, 432 k-points, spin-polarised) on 4 vCPUs (AMD EPYC), summing to 86 s.", "r²SCAN single point, 3 runs (16 atoms, spin-polarised): from 7 s (54 k-points, light settings) to 8 s (256 k-points) on 16 vCPUs (AMD EPYC), summing to 23 s.", "r²SCAN relaxation (8 atoms, 98 k-points, spin-polarised, 6 steps): 14 s on 4 vCPUs (AMD EPYC).", "r²SCAN single point with band energies, 2 runs (16 atoms, 256 k-points, spin-polarised): 8 s (bands at 46 k-points) and 9 s (bands at 10 k-points) on 16 vCPUs (AMD EPYC).", "Together these used 17 vCPU-minutes."]}}